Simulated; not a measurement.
{"material": "amorphous Ta₅₉Al₂₅Hf₁₆ oxide", "family": "amorphous high-κ oxides", "design": {"base": "Ta", "second": "Hf", "second_percent": 16, "third": "Al", "third_percent": 25, "fourth": null, "fourth_percent": 0, "nitrogen": 0}, "nominal_atomic_percent": {"Al": 7.89, "Hf": 5.05, "O": 68.45, "Ta": 18.61}, "method": "One cell of this glass, which learned potentials quenched from the melt and DFT then relaxed. One cell's values scatter about the glass's. Springs kept the hot anions from pairing. So fast a quench leaves more disorder than a real glass has, and the composition may really crystallise or unmix. VASP then calculated the cells in r²SCAN+rVV10 at one k-point, without spin. A cell counts as relaxed if no force is over 0.15 eV/Å. A learned potential proposes how the ions follow a strain or a field, and directions in which it slides are pinned. That can leave one cell's modulus a fifth too high. The moduli are Voigt's averages, an upper bound. Neighbours are counted within 1.32 times the cation's usual distance to its three nearest anions, and their means are over the cations. The mean bond length averages each kind of bond's median. The formation energy is from the elements' crystals and molecules, whose runs had their own cutoff and k-meshes, with no correction. The electrons' responses are plain r²SCAN's. The spectrum is of independent electrons on a finer mesh, with the empty bands raised by HSE06's shift. Tauc's line is fitted where α is 30,000 to 200,000 per cm, and no gap is given where it ends well below the cells' lowest transitions. The index is at 633 nm, from ε∞ in a finite field, with that spectrum's dispersion.", "check_against_measurements": {"summary": "Against measurements on dense films and bulk glasses of oxides and oxynitrides, this method's mean error, and its root-mean-square error in a change, were: density 1% low and 5% (45 cases); Young's modulus 18% low and 21% (29 cases); index 1% high and 3% (34 cases); dielectric constant κ 3% low and 37% (76 cases); Tauc gap 13% low and 23% (31 cases, and 1 with no value). Over amorphous materials of all sorts, they were 1% high and 2% for 50 bond lengths, and 1% high and 13% for 53 coordination numbers. No formation energy or thermal conductivity was compared.", "properties": {"density": {"bar": "met", "least_change_taken_as_resolved": "12%"}, "Young's modulus": {"bar": "missed, with an error in a change of 21% (23% among films), against a bar of 11% and 64% for predicting no change", "least_change_taken_as_resolved": "26%"}, "refractive index": {"bar": "missed, with an error in a change of 4.1% among films, against a bar of 3.5% and 19% for predicting no change", "least_change_taken_as_resolved": "7%"}, "dielectric constant κ": {"bar": "missed, with an error in a change of 37% (45% among films), against a bar of 15% and 90% for predicting no change", "least_change_taken_as_resolved": "57%"}, "Tauc gap": {"bar": "missed, with an error in a change of 23%, against a bar of 9% and 39% for predicting no change", "least_change_taken_as_resolved": "26%"}, "mean bond length": {"bar": "missed, with an error in a change of 2.7% among films, against a bar of 2% and 22% for predicting no change", "least_change_taken_as_resolved": "4%"}, "mean coordination number": {"bar": "missed, with an error in a change of 13% (15% among films), against a bar of 10% and 69% for predicting no change", "least_change_taken_as_resolved": "17%"}}}, "atoms_in_the_cell": {"Al": 8, "Hf": 5, "O": 67, "Ta": 18}, "density_g_per_cm3": 6.702, "youngs_modulus_gpa": 93.58, "mean_coordination": 5.323, "mean_bond_length_angstrom": 1.957, "formation_energy_ev_per_atom": -3.154, "static_dielectric_constant": 12.468, "refractive_index": 1.948, "tauc_gap_ev": 4.912, "bulk_modulus_gpa": 82.708, "shear_modulus_gpa": 35.679, "electronic_dielectric_constant": 3.666, "hse06_gap_between_levels_at_gamma_ev": 4.734, "failures": [], "structure_from_the_learned_potential": {"cubic_cell_side_angstrom": 11.063, "positions_angstrom": {"Al": [[4.822, 7.085, 6.207], [1.257, 8.747, 2.611], [3.018, 2.6, 8.219], [10.47, 2.705, 0.924], [5.866, 3.16, 9.173], [4.283, 0.199, 3.541], [7.979, 3.147, 7.008], [6.681, 9.616, 2.307]], "Hf": [[1.566, 0.815, 5.827], [3.068, 3.268, 3.512], [4.762, 1.547, 6.157], [0.38, 5.671, 2.86], [1.316, 7.167, 10.548]], "O": [[2.197, 3.96, 7.516], [5.69, 8.619, 0.984], [0.519, 1.852, 7.365], [8.253, 1.843, 3.375], [3.443, 3.993, 1.254], [4.641, 6.303, 1.601], [8.296, 7.004, 5.323], [6.795, 2.636, 5.794], [7.334, 4.69, 4.011], [0.602, 5.809, 6.24], [2.392, 5.426, 9.742], [1.509, 1.925, 4.102], [7.731, 7.978, 8.424], [6.652, 2.857, 1.567], [6.473, 1.69, 9.912], [9.89, 9.265, 4.142], [2.965, 8.408, 2.393], [10.513, 1.494, 2.333], [7.803, 5.364, 10.211], [6.057, 6.084, 6.943], [3.461, 0.189, 5.084], [1.145, 10.411, 3.208], [3.136, 8.083, 10.387], [9.075, 6.037, 8.004], [5.39, 4.122, 10.564], [1.093, 0.15, 0.581], [2.727, 2.635, 9.929], [7.152, 5.542, 1.633], [9.69, 10.281, 1.54], [9.25, 6.877, 2.116], [8.437, 10.054, 6.863], [5.65, 6.732, 9.598], [3.321, 1.225, 2.419], [4.74, 2.753, 7.944], [5.623, 9.569, 9.228], [10.666, 0.291, 9.567], [0.532, 6.614, 8.703], [3.794, 3.072, 5.281], [0.649, 8.574, 0.939], [7.713, 10.405, 3.479], [9.997, 6.761, 10.552], [4.487, 7.018, 4.485], [3.331, 6.77, 7.1], [0.808, 10.12, 6.324], [5.067, 9.773, 3.106], [5.541, 1.324, 4.063], [6.782, 7.843, 3.08], [9.859, 5.504, 4.143], [0.382, 8.795, 9.55], [1.187, 2.884, 1.408], [7.06, 4.048, 8.22], [9.125, 9.257, 10.052], [5.611, 8.658, 6.455], [0.752, 7.395, 3.51], [5.091, 3.823, 3.103], [0.097, 3.225, 10.228], [1.876, 4.771, 3.661], [2.972, 1.164, 7.242], [10.187, 8.027, 6.943], [8.864, 2.089, 8.081], [9.163, 4.197, 6.288], [9.111, 1.898, 0.076], [6.02, 0.254, 7.117], [6.913, 10.91, 1.076], [9.844, 4.3, 1.402], [1.121, 5.67, 0.892], [10.098, 0.519, 5.088]], "Ta": [[10.079, 9.731, 5.893], [1.372, 0.951, 2.253], [2.061, 3.967, 11.025], [8.863, 5.696, 0.621], [8.001, 6.397, 3.549], [5.403, 4.569, 1.301], [9.373, 0.095, 3.328], [9.773, 5.918, 6.08], [9.788, 7.845, 8.875], [10.678, 9.985, 11.009], [7.123, 6.063, 8.459], [6.674, 9.66, 7.534], [7.326, 1.508, 0.445], [6.773, 2.822, 3.864], [4.626, 7.784, 2.818], [10.531, 1.956, 8.854], [4.973, 8.261, 10.365], [1.891, 5.747, 7.646]]}}, "structure_relaxed_by_dft": {"cubic_cell_side_angstrom": 11.044, "positions_angstrom": {"Al": [[4.828, 7.072, 6.186], [1.246, 8.729, 2.61], [2.997, 2.579, 8.203], [10.464, 2.708, 0.945], [5.85, 3.132, 9.156], [4.272, 0.202, 3.527], [7.97, 3.144, 6.99], [6.678, 9.606, 2.324]], "Hf": [[1.544, 0.804, 5.809], [3.071, 3.266, 3.5], [4.744, 1.545, 6.139], [0.373, 5.655, 2.848], [1.308, 7.151, 10.52]], "O": [[2.198, 3.952, 7.511], [5.676, 8.625, 0.996], [0.523, 1.848, 7.386], [8.233, 1.826, 3.312], [3.445, 3.975, 1.263], [4.632, 6.316, 1.558], [8.257, 6.988, 5.334], [6.794, 2.628, 5.776], [7.333, 4.679, 4.006], [0.605, 5.791, 6.201], [2.381, 5.421, 9.723], [1.511, 1.927, 4.084], [7.711, 7.949, 8.398], [6.631, 2.869, 1.552], [6.475, 1.674, 9.899], [9.875, 9.243, 4.149], [2.954, 8.414, 2.4], [10.499, 1.499, 2.338], [7.804, 5.32, 10.192], [6.033, 6.047, 6.932], [3.435, 0.194, 5.058], [1.116, 10.391, 3.208], [3.114, 8.088, 10.369], [9.058, 6.021, 8.001], [5.377, 4.122, 10.523], [1.076, 0.155, 0.568], [2.728, 2.625, 9.916], [7.142, 5.537, 1.633], [9.655, 10.266, 1.545], [9.242, 6.881, 2.096], [8.455, 10.045, 6.897], [5.65, 6.732, 9.606], [3.323, 1.221, 2.397], [4.723, 2.729, 7.928], [5.629, 9.566, 9.223], [10.612, 0.273, 9.539], [0.537, 6.61, 8.672], [3.798, 3.083, 5.274], [0.638, 8.55, 0.94], [7.695, 10.39, 3.517], [10.004, 6.733, 10.527], [4.512, 6.982, 4.465], [3.332, 6.779, 7.07], [0.831, 10.082, 6.338], [5.06, 9.76, 3.113], [5.526, 1.322, 4.048], [6.78, 7.844, 3.072], [9.826, 5.523, 4.129], [0.376, 8.787, 9.53], [1.196, 2.879, 1.423], [7.038, 4.027, 8.202], [9.09, 9.224, 10.046], [5.614, 8.639, 6.447], [0.745, 7.378, 3.507], [5.093, 3.831, 3.098], [0.113, 3.235, 10.238], [1.877, 4.766, 3.643], [2.957, 1.154, 7.215], [10.171, 7.99, 6.916], [8.837, 2.08, 8.072], [9.156, 4.183, 6.273], [9.116, 1.915, 0.068], [6.018, 0.264, 7.096], [6.907, 10.902, 1.103], [9.846, 4.3, 1.438], [1.132, 5.66, 0.893], [10.114, 0.525, 5.089]], "Ta": [[10.08, 9.715, 5.902], [1.377, 0.952, 2.25], [2.053, 3.967, 11.0], [8.854, 5.679, 0.624], [7.996, 6.39, 3.545], [5.381, 4.568, 1.285], [9.359, 0.092, 3.327], [9.75, 5.92, 6.077], [9.766, 7.82, 8.859], [10.657, 9.96, 10.991], [7.091, 6.037, 8.458], [6.667, 9.652, 7.533], [7.327, 1.509, 0.455], [6.757, 2.822, 3.85], [4.621, 7.783, 2.806], [10.496, 1.958, 8.864], [4.954, 8.267, 10.36], [1.895, 5.744, 7.604]]}}, "run_times": ["melt and quench on the learned potential PET-MAD-S 1.6 (with VASP's single points, to correct its pressure), 6 runs (98 to 99 atoms): 6,226 to 9,134 s each on 4 vCPUs (AMD EPYC).", "r²SCAN+rVV10 relaxation in VASP, 6 runs (98 to 99 atoms): 284 to 630 s each on 16 vCPUs (AMD EPYC, Intel Xeon).", "r²SCAN response to a field in VASP, 4 runs (98 to 99 atoms): 953 to 2,181 s each on 16 vCPUs (AMD EPYC, Intel Xeon).", "r²SCAN+rVV10 force constants in VASP, 4 runs (98 to 99 atoms): 556 to 843 s each on 16 vCPUs (AMD EPYC).", "r²SCAN+rVV10 elastic constants in VASP, 6 runs (98 to 99 atoms): 852 to 1,560 s each on 16 vCPUs (AMD EPYC, Intel Xeon).", "HSE06 levels in VASP, 4 runs (98 to 99 atoms): 124 to 283 s each on 16 vCPUs (AMD EPYC, Intel Xeon).", "r²SCAN optical spectrum in VASP, 4 runs (98 to 99 atoms): 366 to 959 s each on 16 vCPUs (AMD EPYC, Intel Xeon)."]}